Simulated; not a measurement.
{"formula": "Ti8VGa2", "space_group": "Immm", "property": "relaxed structure and formation energy", "method": {"name": "r²SCAN", "program": "dft", "known_error": "On magnetic metals in our tests, it missed measured formation enthalpies by 0.08 eV per atom and volumes by 2% on average. Its competing phases and elements may have used any of our builds. Put on one zero, their energies agreed within 0.13 meV per atom in nine of ten, but about one magnetic run in fifty ended in another state."}, "notes": ["A learned potential took the relaxation's first steps, and DFT finished it. No distortion of lower symmetry was looked for, except any that an order of spins or orbitals brings, so the crystal may be unstable against one.", "The hull is built from a list of measured and predicted phases of these elements, in the same method. Most of those were relaxed by a learned potential and then loosely by DFT, which in a few left the potential's cell as it was.", "In our tests the cohesive energies of 22 transition metals missed by 0.4 eV per atom on average, and a compound carries its elements' errors in proportion.", "The states at the Fermi level are averaged over about 0.1 eV.", "A label such as Ti1 counts that element's sites, in the structure's order.", "The formation energy is relative to ω-Ti (lower in r²SCAN than its usual form), bcc V and α-Ga.", "Our list of phases has no other structure of this formula, so none was compared.", "r²SCAN can give a metal moments that are too large, or that the real one lacks, and can choose the wrong order."], "caution": "Some of these results are doubtful; see the notes after them.", "values": {"formation_energy_eV_per_atom": -0.18, "energy_above_hull_meV_per_atom": 74, "cohesive_energy_eV_per_atom": 4.53, "band_gap_eV": 0.0, "states_at_fermi_level_per_eV_per_atom": 0.94, "unenhanced_sommerfeld_coefficient_mJ_per_K2_per_mol_of_atoms": 2.22, "density_g_per_cm3": 5.23, "volume_Å3_per_atom": 16.54, "magnetic_order": "antiferromagnetic", "kind_of_order_is_decided_in_this_method": false, "net_moment_μB_per_formula_unit": 0.0, "dimensions_of_bonding": 3, "is_polar": false, "nearest_neighbours_Å": {"Ti–V": 2.44, "Ti–Ti": 2.69, "Ti–Ga": 2.77}, "neighbours": {"Ti1": "8 Ti (7 at 2.74 to 2.88 and 1 at 3.34 Å), 2 Ga at 2.82 Å and 2 V at 2.85 Å", "Ti2": "8 Ti (2 at 2.74, 2 at 2.84 and 4 at 2.93 Å), 4 Ga (2 at 2.92 and 2 at 3.10 Å) and 2 V at 3.17 Å", "Ti3": "1 V at 2.44 Å, 8 Ti (6 at 2.69 to 2.93 and 2 at 3.43 to 3.48 Å) and 3 Ga (2 at 2.77 and 1 at 2.83 Å)", "V": "12 Ti (4 at 2.44, 4 at 2.85 and 4 at 3.17 Å) [distorted cuboctahedron]", "Ga": "12 Ti at 2.77 to 3.10 Å [anticuboctahedron]"}, "shortest_distances_of_other_pairs_Å": {"V–Ga": 3.95}, "lowest_mixture_of_other_formulas": [{"formula": "Ti3Ga", "space_group": "P6_3/mmc", "share_of_atoms": 0.727, "formation_energy_eV_per_atom": -0.346, "structure_is_from": "the Materials Project"}, {"formula": "TiV2", "space_group": "I4/mmm", "share_of_atoms": 0.136, "formation_energy_eV_per_atom": -0.016, "structure_is_from": "Alexandria"}, {"formula": "Ti", "share_of_atoms": 0.136}], "energy_above_that_mixture_meV_per_atom": 74}, "structure": {"cell": {"a": 4.617, "b": 6.168, "c": 12.779}, "sites": [["Ti", "4g", 0, 0.2707, 0], ["Ti", "4i", 0, 0, 0.1697], ["Ti", "8l", 0, 0.2179, 0.3657], ["V", "2b", 0, 0.5, 0.5], ["Ga", "4j", 0.5, 0, 0.3091]], "relaxed_in": "r²SCAN", "before_relaxation": {"source": "a calculated one from the Alexandria database", "space_group": "Immm", "cell": {"a": 4.63, "b": 6.175, "c": 12.686}, "sites": [["Ti", "4g", 0, 0.269, 0], ["Ti", "4i", 0, 0, 0.1704], ["Ti", "8l", 0, 0.2196, 0.3661], ["V", "2b", 0, 0.5, 0.5], ["Ga", "4j", 0.5, 0, 0.3095]]}}, "notes_on_the_results": {"notes": ["The magnetic order is undecided, since the lowest states are too close to rank with confidence."]}, "run_times": {"relaxation_and_ground_state": ["The learned potential PET-OMat, first guess at the structure, which DFT may not use (11 atoms): 8 s on 4 vCPUs (AMD EPYC).", "r²SCAN single point, 13 runs (11 atoms): from 20 s (200 k-points, light settings) to 2.9 min (200 k-points, spin-polarised, light settings) on 4 vCPUs (Intel Xeon), summing to 13 min.", "r²SCAN single point, 14 runs (spin-polarised): from 13 s (11 atoms, 480 k-points) to 81 s (22 atoms, 120 k-points, light settings) on 16 vCPUs, summing to 9.8 min.", "r²SCAN relaxation, with its SCF unconverged (11 atoms, 240 k-points, spin-polarised): 56 s on 16 vCPUs (AMD EPYC).", "r²SCAN relaxation (11 atoms, 240 k-points, spin-polarised, 7 steps): 11 min on 16 vCPUs (Intel Xeon).", "r²SCAN relaxation (22 atoms, 96 k-points, spin-polarised, 5 steps): 24 s on 16 vCPUs (AMD EPYC).", "r²SCAN single point with band energies (22 atoms, 240 k-points, bands at 133 k-points, spin-polarised): 56 s on 16 vCPUs (AMD EPYC).", "Together these used 7.0 vCPU-hours."]}}